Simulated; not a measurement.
{"material": "Hf₃Si₂ on AlGaSb₂(001)", "family": "semiconductors under one contact", "design": {"semiconductor": "AlGaSb2", "face": "(001)", "contact": "Hf3Si2"}, "name": "Hf₃Si₂ on AlGaSb₂(001)", "semiconductor": "AlGaSb2", "semiconductor_face": "(001)", "contact": "Hf3Si2", "contact_structure": "U₃Si₂ type", "contact_space_group": "P4/mbm", "spin": "none, so any magnetic order is left out", "terminating_element": null, "segregated_element": null, "method": "Periodic cells of alternating semiconductor and contact, each with two interfaces and its own orientation of the contact, which takes the strain. The learned potential PET-MAD chose each cell's endings and arrangement. Our DFT code then relaxed all but the semiconductor's middle in r²SCAN (PAW, 480 eV). A barrier joins r²SCAN's Fermi level to the bulk's HSE06 band edges through the electrostatic potential in that middle, with spin–orbit coupling in the valence edge. It and the interface energy are means of the cell's two interfaces. The interface energy is against the bulk semiconductor and the strained contact, whose strain energy is the learned potential's, at the chemical potentials given, which are in the middle of any range that is left free, and against the pure element for any added atoms. That with no reservoir has each cell at the potentials that favour it least, of those that the two crystals allow with the difference between the two mixed elements held as given. A relaxation has settled once its forces are under 0.12 eV/Å and the next step promises under 0.03 eV, or once they are under 0.35 eV/Å and two steps have gained under 0.03 eV.", "check_against_measurements": {"summary": "The calculated electron barriers were compared with 84 published values, for cleanly laid metals and a few silicides on 16 semiconductors, and their difference between two semiconductors under one contact was 0.42 eV off (root mean square), or 0.38 eV without two partly finished cases. Diamond, SiC, GaN and ZnO were then set aside, as their barriers had been 0.6 to 1.2 eV off in separate checks of changing the contact, and on the other eleven it was 0.30 eV off, against 0.58 eV for predicting none, with barriers that were 0.16 eV too low on average, and nearly 0.4 eV on ZnS, ZnTe and CdTe. The difference between two contacts on one III–V crystal was worse than predicting none, and so was that between two nitrides or other such compounds on Si or Ge. On Ge, counting a later comparison, six of the seven contacts that were calculated under 0.35 eV measure 0.49 to 0.60. The ordered alloys, InAs, GaSb, AlSb, AlP, BP, BAs, BeTe, CdSe, the polar faces of CdS, compound contacts on any of these but Si and Ge, hole barriers, interface energies and the effect of changing the face are unchecked.", "properties": {"electron barrier": {"bar": "missed, with an error in a change of 0.42 eV, against a bar of 0.40 and 1.50 for predicting no change, once two partly finished cases are counted", "least_change_taken_as_resolved": "0.45 eV"}}, "failed": {"a barrier's change between two contacts on one III–V crystal": "an error in a change of 0.22 eV, against a bar of 0.40 and 0.17 for predicting no change", "a barrier's change between two nitrides or other such compounds on Si or Ge": "an error in a change of 0.36 eV, against a bar of 0.40 and 0.26 for predicting no change"}}, "notes": ["with one cell, the barrier is that of the arrangement found, and another search could give a different one", "every interface is clean and at 0 K; the search lets the outer 3 to 4 Å of each crystal mix, which for a reactive metal can take up most or all of the contact, as that may be only 11 Å thick", "the search is short and can miss the lowest arrangement, and the barriers have no image lowering or band bending", "the k-mesh is shifted to leave out the zone's centre, so states at a band's very edge aren't sampled; a negative barrier means that the Fermi level lies in the band, and its size is rough", "VASP supplied the band edges' small steps from the k-mesh to the true extrema, and the spin–orbit shift", "the two mixed elements' chemical potentials differ as the energies of formation of AlSb and GaSb do, or as nearly as the contact allows", "AlGaSb₂ is an ordered crystal, which stands for the alloy with equal parts", "a parent compound's calculated gap is 0.2 to 0.4 eV too narrow, so this crystal's is probably narrower than the real alloy's"], "caution": "Some of these results are doubtful; see the notes after them.", "electron_barrier_eV": 0.77, "hole_barrier_eV": 0.07, "hse06_band_gap_eV": 0.85, "interface_energy_J_per_m2": 0.66, "interface_energy_with_no_reservoir_J_per_m2": 1.23, "values_are": "means over the cells", "cells_without_a_result": 0, "barrier_standard_error_eV": 0.29, "barrier_standard_error_is": "from the difference between a cell's two interfaces", "chemical_potentials_against_the_elements_eV": {"Al": -0.3, "Ga": -0.23, "Sb": -0.23, "Hf": -0.7, "Si": -1.05}, "cells": [{"contact_face": "(001)", "contact_strains_percent": [-1.6, -1.6], "area_angstrom2": 95.0, "formula": "Al20Ga28Hf44Sb43Si24", "electron_barrier_eV": 0.77, "hole_barrier_eV": 0.07, "interface_energy_J_per_m2": 0.66, "rough_electron_barriers_at_the_semiconductors_upper_and_lower_faces_from_the_field_in_its_middle_eV": [0.48, 1.07], "k_mesh": [4, 4, 1], "largest_force_eV_per_angstrom": 0.18, "relaxation_settled": true, "thickest_mixed_layer_angstrom": 0.0, "contact_atoms": 68, "contact_atoms_over_3.6_angstrom_from_the_semiconductors": 44, "structure_from_the_learned_potential": {"lattice_angstrom": [[4.358, 8.716, 0.0], [-8.716, 4.358, 0.0], [2.185, -1.894, 39.648]], "species": ["Hf", "Hf", "Si", "Si", "Si", "Hf", "Si", "Si", "Si", "Si", "Hf", "Si", "Hf", "Hf", "Hf", "Hf", "Hf", "Hf", "Hf", "Hf", "Ga", "Ga", "Ga", "Sb", "Sb", "Sb", "Ga", "Sb", "Ga", "Ga", "Sb", "Ga", "Al", "Al", "Al", "Al", "Al", "Sb", "Sb", "Sb", "Sb", "Sb", "Ga", "Ga", "Ga", "Ga", "Ga", "Sb", "Sb", "Sb", "Sb", "Sb", "Al", "Al", "Al", "Al", "Al", "Sb", "Sb", "Sb", "Sb", "Sb", "Ga", "Ga", "Ga", "Ga", "Ga", "Sb", "Sb", "Sb", "Sb", "Sb", "Al", "Al", "Al", "Al", "Al", "Sb", "Sb", "Sb", "Sb", "Sb", "Ga", "Ga", "Ga", "Ga", "Ga", "Sb", "Sb", "Sb", "Sb", "Sb", "Al", "Al", "Al", "Al", "Al", "Sb", "Sb", "Sb", "Sb", "Sb", "Ga", "Ga", "Ga", "Ga", "Ga", "Ga", "Sb", "Sb", "Sb", "Hf", "Hf", "Hf", "Hf", "Hf", "Hf", "Hf", "Hf", "Si", "Si", "Si", "Si", "Hf", "Si", "Si", "Si", "Si", "Hf", "Hf", "Hf", "Hf", "Hf", "Hf", "Hf", "Hf", "Hf", "Hf", "Hf", "Si", "Si", "Si", "Si", "Si", "Si", "Si", "Si", "Hf", "Hf", "Hf", "Hf", "Hf", "Hf", "Hf", "Hf", "Hf", "Hf", "Hf", "Hf"], "cartesian_positions_angstrom": [[0.355, 2.187, -17.135], [2.55, 6.54, -17.133], [-3.992, 12.536, -17.109], [0.915, 8.72, -17.095], [-5.625, 6.543, -17.091], [-1.816, 8.704, -17.093], [-4.536, 8.71, -17.079], [0.351, 4.903, -17.071], [-1.81, 11.442, -17.074], [-2.371, 2.191, -17.068], [-4.001, 4.358, -17.072], [-1.825, 5.99, -17.055], [-6.556, 4.788, -15.313], [-3.641, 10.53, -15.301], [2.939, 9.086, -15.296], [0.054, 6.931, -15.28], [-6.561, 8.356, -15.28], [-0.033, 10.496, -15.264], [-1.485, 3.975, -15.238], [-3.633, 6.867, -15.234], [-1.83, 8.732, -14.22], [2.564, 6.521, -14.247], [0.353, 2.256, -14.195], [-4.111, 4.271, -13.858], [-1.683, 6.163, -13.011], [-4.004, 12.691, -13.012], [-2.085, 2.229, -12.966], [-4.483, 8.888, -12.947], [-5.985, 6.551, -12.931], [-1.699, 11.055, -12.909], [1.037, 8.484, -12.886], [0.861, 4.868, -12.906], [1.864, 6.378, -10.97], [-6.443, 5.716, -10.598], [-2.173, 2.959, -10.567], [-2.156, 11.8, -10.542], [-2.17, 5.569, -10.377], [-4.486, 10.923, -9.429], [0.045, 2.168, -9.286], [-4.344, 6.526, -9.185], [-4.355, 2.207, -9.192], [-0.028, 6.528, -9.122], [-4.358, 4.359, -7.651], [-4.361, 8.787, -7.76], [-0.058, -0.024, -7.763], [0.042, 4.294, -7.68], [-0.004, 8.753, -7.672], [-6.537, 4.358, -6.152], [2.179, 4.358, -6.152], [2.179, 8.716, -6.152], [-2.179, 4.358, -6.152], [-2.179, 8.716, -6.152], [-2.179, 10.896, -4.608], [-6.537, 6.537, -4.608], [2.179, 6.537, -4.608], [-2.179, 2.179, -4.608], [-2.179, 6.537, -4.608], [-4.358, 2.179, -3.064], [-4.358, 6.537, -3.064], [-4.358, 10.896, -3.064], [0.0, 2.179, -3.064], [0.0, 6.537, -3.064], [-4.358, 4.358, -1.532], [-4.358, 8.716, -1.532], [0.0, 0.0, -1.532], [0.0, 4.358, -1.532], [0.0, 8.716, -1.532], [-6.537, 4.358, 0.0], [2.179, 4.358, 0.0], [2.179, 8.716, 0.0], [-2.179, 4.358, 0.0], [-2.179, 8.716, 0.0], [-2.179, 10.896, 1.544], [-6.537, 6.537, 1.544], [2.179, 6.537, 1.544], [-2.179, 2.179, 1.544], [-2.179, 6.537, 1.544], [-4.358, 2.179, 3.088], [-4.358, 6.537, 3.088], [-4.358, 10.896, 3.088], [0.0, 2.179, 3.088], [0.0, 6.537, 3.088], [-4.358, 4.358, 4.62], [-4.358, 8.716, 4.62], [0.0, 0.0, 4.62], [0.0, 4.358, 4.62], [0.0, 8.716, 4.62], [-6.537, 4.358, 6.152], [2.179, 4.358, 6.152], [2.179, 8.716, 6.152], [-2.179, 4.358, 6.152], [-2.179, 8.716, 6.152], [-2.148, 10.909, 7.723], [-6.58, 6.488, 7.658], [2.074, 6.555, 7.67], [-2.099, 2.185, 7.719], [-2.169, 6.554, 7.721], [-4.434, 10.999, 9.096], [-4.409, 6.604, 9.149], [-4.271, 2.452, 9.26], [0.064, 1.996, 9.308], [-0.032, 6.273, 9.31], [-5.521, 8.824, 10.184], [0.72, 4.155, 10.902], [-3.698, 4.704, 10.922], [3.96, 8.541, 10.984], [0.214, 9.49, 11.314], [0.432, 6.916, 11.949], [-6.284, 4.607, 11.959], [-1.884, 2.448, 12.09], [-3.812, 9.014, 12.169], [2.206, 5.039, 13.222], [-1.422, 5.031, 13.216], [-4.418, 6.441, 13.301], [2.191, 8.604, 13.31], [0.694, 2.094, 13.301], [-4.411, 2.874, 13.369], [-1.39, 8.564, 13.385], [-3.584, 11.538, 13.401], [0.354, 4.118, 15.062], [-6.181, 7.378, 15.073], [-3.441, 4.645, 15.094], [3.086, 6.802, 15.113], [0.368, 6.812, 15.115], [-2.368, 6.803, 15.106], [-0.182, 0.3, 15.124], [0.395, 9.544, 15.139], [-1.807, 10.612, 15.154], [-1.816, 2.477, 15.16], [-6.178, 4.648, 15.192], [-3.999, 8.988, 15.231], [-1.377, 4.979, 16.97], [-3.569, 11.519, 16.995], [2.125, 8.662, 16.991], [-4.424, 6.487, 16.98], [-4.312, 2.895, 16.99], [2.196, 5.07, 16.978], [0.697, 2.056, 16.975], [-1.461, 8.554, 16.99], [0.378, 4.093, 18.843], [-1.791, 10.627, 18.842], [-3.434, 4.658, 18.843], [3.095, 6.834, 18.845], [0.361, 9.552, 18.845], [-6.188, 7.376, 18.844], [-0.185, 0.281, 18.844], [-2.363, 6.804, 18.846], [0.367, 6.821, 18.85], [-6.17, 4.647, 18.843], [-1.809, 2.467, 18.84], [-3.991, 8.998, 18.839], [-1.378, 4.97, 20.711], [-3.566, 11.522, 20.694], [2.121, 8.676, 20.71], [-4.418, 6.494, 20.704], [-4.31, 2.89, 20.702], [2.209, 5.069, 20.708], [0.689, 2.047, 20.715], [-1.47, 8.568, 20.703]]}, "structure_relaxed_in_r2scan": {"lattice_angstrom": [[4.358, 8.716, 0.0], [-8.716, 4.358, 0.0], [2.19, -1.924, 39.568]], "species": ["Hf", "Hf", "Si", "Si", "Si", "Hf", "Si", "Si", "Si", "Si", "Hf", "Si", "Hf", "Hf", "Hf", "Hf", "Hf", "Hf", "Hf", "Hf", "Ga", "Ga", "Ga", "Sb", "Sb", "Sb", "Ga", "Sb", "Ga", "Ga", "Sb", "Ga", "Al", "Al", "Al", "Al", "Al", "Sb", "Sb", "Sb", "Sb", "Sb", "Ga", "Ga", "Ga", "Ga", "Ga", "Sb", "Sb", "Sb", "Sb", "Sb", "Al", "Al", "Al", "Al", "Al", "Sb", "Sb", "Sb", "Sb", "Sb", "Ga", "Ga", "Ga", "Ga", "Ga", "Sb", "Sb", "Sb", "Sb", "Sb", "Al", "Al", "Al", "Al", "Al", "Sb", "Sb", "Sb", "Sb", "Sb", "Ga", "Ga", "Ga", "Ga", "Ga", "Sb", "Sb", "Sb", "Sb", "Sb", "Al", "Al", "Al", "Al", "Al", "Sb", "Sb", "Sb", "Sb", "Sb", "Ga", "Ga", "Ga", "Ga", "Ga", "Ga", "Sb", "Sb", "Sb", "Hf", "Hf", "Hf", "Hf", "Hf", "Hf", "Hf", "Hf", "Si", "Si", "Si", "Si", "Hf", "Si", "Si", "Si", "Si", "Hf", "Hf", "Hf", "Hf", "Hf", "Hf", "Hf", "Hf", "Hf", "Hf", "Hf", "Si", "Si", "Si", "Si", "Si", "Si", "Si", "Si", "Hf", "Hf", "Hf", "Hf", "Hf", "Hf", "Hf", "Hf", "Hf", "Hf", "Hf", "Hf"], "cartesian_positions_angstrom": [[0.35, 2.189, -17.158], [2.544, 6.544, -17.157], [-4.008, 12.546, -17.11], [0.902, 8.721, -17.117], [-5.637, 6.537, -17.103], [-1.826, 8.712, -17.126], [-4.538, 8.72, -17.09], [0.356, 4.906, -17.091], [-1.816, 11.442, -17.084], [-2.369, 2.199, -17.097], [-4.001, 4.364, -17.083], [-1.835, 6.004, -17.079], [-6.57, 4.804, -15.302], [-3.66, 10.541, -15.289], [2.907, 9.08, -15.311], [0.042, 6.93, -15.3], [-6.561, 8.354, -15.292], [-0.032, 10.518, -15.282], [-1.5, 3.962, -15.276], [-3.625, 6.875, -15.235], [-1.827, 8.747, -14.297], [2.542, 6.524, -14.205], [0.324, 2.259, -14.204], [-4.103, 4.278, -13.848], [-1.633, 6.177, -13.0], [-4.075, 12.702, -12.997], [-2.069, 2.228, -13.001], [-4.513, 8.826, -12.972], [-6.082, 6.558, -12.942], [-1.758, 11.085, -12.976], [0.942, 8.537, -12.894], [0.919, 4.836, -12.877], [1.887, 6.264, -10.885], [-6.461, 5.697, -10.601], [-2.162, 2.941, -10.591], [-2.133, 11.762, -10.584], [-2.179, 5.556, -10.363], [-4.456, 10.908, -9.421], [0.045, 2.171, -9.272], [-4.357, 6.522, -9.194], [-4.345, 2.203, -9.202], [-0.049, 6.538, -9.114], [-4.353, 4.352, -7.646], [-4.358, 8.77, -7.742], [-0.054, -0.026, -7.748], [0.039, 4.298, -7.666], [-0.003, 8.763, -7.66], [-6.537, 4.358, -6.152], [2.179, 4.358, -6.152], [2.179, 8.716, -6.152], [-2.179, 4.358, -6.152], [-2.179, 8.716, -6.152], [-2.179, 10.896, -4.608], [-6.537, 6.537, -4.608], [2.179, 6.537, -4.608], [-2.179, 2.179, -4.608], [-2.179, 6.537, -4.608], [-4.358, 2.179, -3.064], [-4.358, 6.537, -3.064], [-4.358, 10.896, -3.064], [0.0, 2.179, -3.064], [0.0, 6.537, -3.064], [-4.358, 4.358, -1.532], [-4.358, 8.716, -1.532], [0.0, 0.0, -1.532], [0.0, 4.358, -1.532], [0.0, 8.716, -1.532], [-6.537, 4.358, 0.0], [2.179, 4.358, 0.0], [2.179, 8.716, 0.0], [-2.179, 4.358, 0.0], [-2.179, 8.716, 0.0], [-2.179, 10.896, 1.544], [-6.537, 6.537, 1.544], [2.179, 6.537, 1.544], [-2.179, 2.179, 1.544], [-2.179, 6.537, 1.544], [-4.358, 2.179, 3.088], [-4.358, 6.537, 3.088], [-4.358, 10.896, 3.088], [0.0, 2.179, 3.088], [0.0, 6.537, 3.088], [-4.358, 4.358, 4.62], [-4.358, 8.716, 4.62], [0.0, 0.0, 4.62], [0.0, 4.358, 4.62], [0.0, 8.716, 4.62], [-6.537, 4.358, 6.152], [2.179, 4.358, 6.152], [2.179, 8.716, 6.152], [-2.179, 4.358, 6.152], [-2.179, 8.716, 6.152], [-2.128, 10.908, 7.724], [-6.587, 6.476, 7.675], [2.112, 6.56, 7.654], [-2.122, 2.204, 7.744], [-2.164, 6.557, 7.71], [-4.418, 10.966, 9.12], [-4.392, 6.568, 9.165], [-4.282, 2.362, 9.354], [0.058, 2.034, 9.349], [-0.01, 6.501, 9.329], [-5.528, 8.782, 10.202], [0.727, 4.256, 10.887], [-3.647, 4.664, 10.959], [3.643, 8.515, 10.92], [0.726, 8.962, 10.869], [0.391, 6.744, 12.182], [-6.263, 4.602, 11.968], [-1.864, 2.472, 12.126], [-3.796, 9.001, 12.169], [2.246, 4.989, 13.217], [-1.429, 5.001, 13.256], [-4.384, 6.425, 13.24], [2.129, 8.614, 13.253], [0.698, 2.067, 13.227], [-4.406, 2.831, 13.288], [-1.368, 8.518, 13.335], [-3.606, 11.546, 13.31], [0.376, 4.083, 15.055], [-6.172, 7.331, 15.039], [-3.458, 4.612, 15.074], [3.082, 6.8, 15.068], [0.371, 6.785, 15.116], [-2.359, 6.783, 15.088], [-0.188, 0.285, 15.084], [0.382, 9.52, 15.104], [-1.822, 10.596, 15.08], [-1.814, 2.456, 15.137], [-6.178, 4.615, 15.125], [-3.992, 8.968, 15.199], [-1.392, 4.947, 16.925], [-3.58, 11.498, 16.929], [2.133, 8.637, 16.934], [-4.421, 6.454, 16.918], [-4.327, 2.854, 16.926], [2.209, 5.034, 16.922], [0.712, 2.034, 16.926], [-1.47, 8.557, 16.934], [0.376, 4.07, 18.773], [-1.802, 10.606, 18.774], [-3.441, 4.624, 18.776], [3.095, 6.809, 18.782], [0.36, 9.524, 18.776], [-6.181, 7.346, 18.779], [-0.182, 0.261, 18.774], [-2.363, 6.782, 18.774], [0.368, 6.798, 18.766], [-6.172, 4.62, 18.77], [-1.815, 2.445, 18.765], [-3.99, 8.977, 18.763], [-1.396, 4.948, 20.62], [-3.577, 11.499, 20.613], [2.132, 8.653, 20.622], [-4.405, 6.461, 20.62], [-4.318, 2.847, 20.619], [2.202, 5.031, 20.619], [0.694, 2.035, 20.624], [-1.47, 8.555, 20.62]]}}], "notes_on_the_results": {"notes": ["at hole barriers under −0.03 eV the Fermi level is inside r²SCAN's own valence band, whose holes may hold the barrier up", "the search could add or remove atoms at the chemical potentials given, as if from a reservoir, and the interface energy includes what that gained; had the two crystals been their only source, with pure elements left over or the alloy's proportions shifted, the same cells would give 1.23 J/m², or less if those elements reacted in turn", "along (001) this ordered alloy is a stack of pure planes, and the search tried only three of each face's four endings, so which parent compound's layer meets the contact, and a surplus of up to a plane, may come from that limit or from only a slight preference"]}, "run_times": ["structure search with the learned potential PET-MAD, 2 runs (159 to 178 atoms): 857 to 1,147 s each on 16 vCPUs (AMD EPYC).", "r²SCAN relaxation in our DFT code (159 atoms): 551 s on 16 vCPUs (AMD EPYC).", "r²SCAN single point in our DFT code (159 atoms): 733 s on 60 vCPUs (AMD EPYC)."]}